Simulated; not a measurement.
{"material": "P6₃/mmc Co(0001) on P6₃/mmc La(0001)", "family": "joints between two conductors", "design": {"substrate": "La", "film": "Co", "fit": 1}, "method": "One abrupt interface between two stoichiometric slabs in vacuum, at 0 K, with the film strained to the substrate. Indices are on the axes of each space group's standard setting. Each crystal was relaxed beforehand in r²SCAN+rVV10 in VASP. The learned potential PET-MAD ranked its faces and endings, and with D3 chose the arrangement, and but for magnetic metals and some other magnets set the film's thinning and inner displacements and each slab's far face, which DFT holds as they are. r²SCAN+rVV10 in our DFT code (PAW, 480 eV, dipole correction) relaxed up to 6 Å on each side of the interface, and the same atoms of each slab alone, for up to three pairs of endings. The values are those of the pair with the highest work of separation less the cost of its two cuts, which is the potential's less what the bare slabs gain in DFT.", "check_against_measurements": {"summary": "The works were compared with published values for 30 pairs. The 6 pairs of solid elements, whose values rest on estimated surface energies, were 0.27 J/m² off (root mean square), but the 24 of a metal on a carbide, nitride or boride, mostly measured as liquid drops and then raised by 28% (the median by which the solid metals' calculated surface energies exceed their liquids' measured surface tensions), were 1.3 J/m² too high on average, and their differences hardly beat predicting none (1.15 against 1.26 J/m²). The work functions of 41 faces, nearly all of elements, were 0.31 eV off, and 0.11 eV too low on average. Works between other compounds, and the distance, are unchecked. About a fifth of the library was added after this comparison: most of its magnets, ordered alloys and semimetals, every crystal of over 24 atoms, and those with Pr, Nd or a noble gas.", "properties": {"work of separation": {"bar": "missed, with an error in a change of 1.18 J/m², against a bar of 0.45 and 1.44 for predicting no change", "least_change_taken_as_resolved": "1.45 J/m²"}, "contact potential": {"bar": "missed, with an error in a change of 0.41 eV, against a bar of 0.30 and 0.82 for predicting no change", "least_change_taken_as_resolved": "0.45 eV"}}}, "warnings": ["Nothing tests how far the two crystals would react in time, or whether this interface could be grown. Other faces, endings or oxygen contents can give very different values."], "caution": "Some of these results are doubtful; see the notes after them.", "substrate": {"formula": "La", "space_group": "P6_3/mmc", "lattice_lengths_A": [3.75, 3.75, 11.956], "face": "(0001)", "cells_in_the_ending": 1, "outer_planes_before_relaxing": "La, La at 3.0 Å", "bare_work_function_eV": 3.39}, "film": {"formula": "Co", "space_group": "P6_3/mmc", "lattice_lengths_A": [2.466, 2.466, 4.003], "face": "(0001)", "cells_in_the_ending": 1, "outer_planes_before_relaxing": "Co, Co at 2.0 Å", "note": "The lattice lengths are the unstrained crystal's, and the bare levels the strained film's.", "bare_work_function_eV": 5.1}, "fit": "7 cells of Co(0001) on 3 of La(0001), with [5-4-10] along [1-100], in 36.5 Å² and 54 atoms; the film is strained by −0.4% and −0.4% in the plane and +0.5% along its normal", "values": {"work_of_separation_J_per_m2": 3.04, "shortest_distance_across_A": 2.59, "contact_potential_eV": 1.71}, "standard_errors": {}, "definitions": {"work_of_separation_J_per_m2": "The energy to part the interface into two relaxed slabs, with the film still strained.", "shortest_distance_across_A": "The shortest distance between an atom of the substrate and one of the film.", "contact_potential_eV": "The film's work function less the substrate's, on the bare faces that join."}, "search": ["the learned potential PET-MAD, with D3's dispersion, relaxed 32 placings, and has a work of separation of 4.01 J/m² for this one", "La ends, before relaxing and in one cell of its face, in La, La at 3.0 Å", "Co ends, before relaxing and in one cell of its face, in Co, Co at 2.0 Å", "the potential has no spin, and was given Ni in place of Co", "in the search, ferromagnetic Co kept its bulk's structure throughout"], "other_endings": [], "bonding": "shortest distance across 2.59 Å (Co–La, the film's atom first); contacts within 1.17 times their covalent radii and 0.7 Å of both atoms' shortest: Co–La 19.2 per nm² at 2.59–2.90 Å", "structure": {"cell_A": [[0.0, 6.496, 0.0], [-5.625, -3.248, 0.0], [0.0, 0.0, 34.56]], "symbols": "La La La La La La La La La La La La Co Co Co Co Co Co Co Co Co Co Co Co Co Co Co Co Co Co Co Co Co Co Co Co Co Co Co Co Co Co Co Co Co Co Co Co Co Co Co Co Co Co", "substrate_atoms": 12, "positions_from_the_learned_potential_A": [[-3.75, 2.16, 6.83], [-3.74, -0.01, 9.6], [-3.5, 2.25, 12.4], [-0.74, 3.81, 15.36], [-5.62, -1.09, 6.83], [-5.61, 3.24, 9.6], [-5.41, -1.0, 12.53], [-2.59, 0.55, 15.49], [-1.87, 5.41, 6.83], [-1.86, 3.24, 9.6], [-1.62, 5.44, 12.51], [-4.46, 3.83, 15.47], [-1.81, 2.85, 27.73], [-0.74, 3.78, 25.72], [-1.81, 2.85, 23.71], [-0.74, 3.78, 21.7], [-1.81, 2.85, 19.69], [-0.74, 3.78, 17.68], [-5.03, 0.07, 27.73], [-3.96, 0.99, 25.72], [-5.03, 0.07, 23.71], [-3.96, 0.99, 21.7], [-5.03, 0.07, 19.69], [-3.96, 0.99, 17.68], [-0.2, 0.99, 27.73], [-4.76, -1.33, 25.72], [-0.2, 0.99, 23.71], [-4.76, -1.33, 21.7], [-0.2, 0.99, 19.69], [-4.76, -1.33, 17.68], [-2.62, 0.53, 27.73], [-1.54, 1.46, 25.72], [-2.62, 0.53, 23.71], [-1.54, 1.46, 21.7], [-2.62, 0.53, 19.69], [-1.54, 1.46, 17.68], [-3.42, -1.79, 27.73], [-2.35, -0.86, 25.72], [-3.42, -1.79, 23.71], [-2.35, -0.86, 21.7], [-3.42, -1.79, 19.69], [-2.35, -0.86, 17.68], [-4.22, 2.39, 27.73], [-3.15, 3.31, 25.72], [-4.22, 2.39, 23.71], [-3.15, 3.31, 21.7], [-4.22, 2.39, 19.69], [-3.15, 3.31, 17.68], [-1.01, 5.17, 27.73], [-5.56, 2.85, 25.72], [-1.01, 5.17, 23.71], [-5.56, 2.85, 21.7], [-1.01, 5.17, 19.69], [-5.56, 2.85, 17.68]], "relaxed_positions_A": [[-3.75, 2.16, 6.83], [-3.74, -0.01, 9.6], [-3.52, 2.23, 12.51], [-0.68, 3.84, 15.3], [-5.62, -1.09, 6.83], [-5.61, 3.24, 9.6], [-5.42, -1.04, 12.56], [-2.57, 0.61, 15.34], [-1.87, 5.41, 6.83], [-1.86, 3.24, 9.6], [-1.64, 5.44, 12.52], [-4.43, 3.84, 15.28], [-1.81, 2.85, 27.78], [-0.74, 3.78, 25.77], [-1.81, 2.85, 23.76], [-0.74, 3.78, 21.79], [-1.83, 2.84, 19.76], [-0.74, 3.77, 17.89], [-5.03, 0.07, 27.78], [-3.96, 0.99, 25.77], [-5.03, 0.07, 23.76], [-3.95, 1.0, 21.78], [-5.01, 0.05, 19.75], [-3.99, 1.02, 17.76], [-0.21, 0.99, 27.78], [-4.76, -1.33, 25.77], [-0.21, 0.99, 23.76], [-4.76, -1.33, 21.79], [-0.19, 1.0, 19.71], [-4.74, -1.28, 17.74], [-2.62, 0.53, 27.78], [-1.54, 1.46, 25.77], [-2.62, 0.53, 23.76], [-1.54, 1.45, 21.78], [-2.61, 0.53, 19.7], [-1.5, 1.48, 17.78], [-3.42, -1.79, 27.78], [-2.35, -0.86, 25.77], [-3.42, -1.79, 23.76], [-2.36, -0.86, 21.78], [-3.42, -1.8, 19.71], [-2.34, -0.9, 17.75], [-4.22, 2.39, 27.78], [-3.15, 3.31, 25.77], [-4.22, 2.39, 23.76], [-3.16, 3.32, 21.79], [-4.23, 2.39, 19.71], [-3.12, 3.28, 17.74], [-1.01, 5.17, 27.78], [-5.56, 2.85, 25.77], [-1.01, 5.17, 23.76], [-5.56, 2.85, 21.79], [-1.0, 5.19, 19.75], [-5.6, 2.84, 17.74]], "largest_force_eV_per_A": 0.041}, "notes_on_the_results": {"warnings": ["The joined cell has rearranged, moving an atom of La in La by 2.7 Å, and another search could end elsewhere.", "Alone, the slab of La has rearranged, moving an atom of La by 2.2 Å, much as in the joined cell. Its bare levels are that slab's, and the work is measured against it."]}, "run_times": ["structure search with the learned potential PET-MAD and D3 (54 atoms): 140 s on 16 vCPUs (AMD EPYC).", "r²SCAN+rVV10 relaxation of a slab in our DFT code (54 atoms): 4,398 s on 16 vCPUs (AMD EPYC).", "r²SCAN+rVV10 relaxation of a slab in our DFT code, 2 runs (42 to 54 atoms): 208 to 1,008 s each on 16 vCPUs (AMD EPYC).", "r²SCAN+rVV10 single point of a slab in our DFT code, 2 runs (42 to 54 atoms): 117 to 967 s each on 16 vCPUs (AMD EPYC).", "r²SCAN+rVV10 relaxation of a slab in our DFT code (12 atoms): 119 s on 16 vCPUs (AMD EPYC).", "r²SCAN+rVV10 single point of a slab in our DFT code (12 atoms): 44 s on 16 vCPUs (AMD EPYC)."]}